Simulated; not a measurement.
{"formula": "GaSBr", "space_group": "Pca2_1", "property": "band gap", "method": {"name": "HSE06, without phonons or spin–orbit coupling, but for the values that name the coupling", "program": "dft", "known_error": "In our tests on 150 semiconductors to which it gave 1 to 4 eV, HSE06 missed the measured gap by 0.3 eV on average, and was up to about 1 eV too narrow in ionic ones."}, "notes": ["The change that spin–orbit coupling makes to the gap is from HSE06 made self-consistent with it.", "In our tests on 16 gaps under 4 eV, HSE06 with the coupling was 0.2 eV narrower than measured on average, and it can be 1 eV narrower in an ionic crystal."], "caution": "The crystal's structure or ground state is in some doubt; see the notes after the results.", "structure": {"cell": {"a": 6.395, "b": 8.06, "c": 6.055}, "sites": [["Ga", "4a", 0.0835, 0.1201, 0], ["S", "4a", 0.0728, 0.1215, 0.3828], ["Br", "4a", 0.06, 0.6388, 0.3763]], "relaxed_in": "r²SCAN+rVV10", "starting_structure": "a calculated one, made by putting other elements into a structure from the Materials Project or the Crystallography Open Database and relaxing it with the learned potential PET-OMat"}, "values": {"band_gap_eV": 3.87, "gap_type": "direct", "valence_top_at": "Γ", "conduction_bottom_at": "Γ", "least_direct_gap_eV": 3.87, "band_gap_with_spin_orbit_eV": 3.75, "least_direct_gap_with_spin_orbit_eV": 3.75}, "ground_state": {"method": "r²SCAN+rVV10", "program": "dft", "energy_above_hull_meV_per_atom": 0, "band_gap_eV": 3.17, "magnetic_order": "none"}, "notes_on_the_results": {"notes": ["The remaining notes are on the crystal's structure and ground state.", "The crystal's relaxation moved far from the starting structure."]}, "run_times": {"this_property": ["HSE06 single point with band energies (12 atoms, 3×3×3 k-mesh, bands at 9 k-points): 23 s on 16 vCPUs (AMD EPYC).", "r²SCAN+SOC single point with band energies (12 atoms, 24 k-points, with a search for the band edges over many further k-points): 9 s on 16 vCPUs (AMD EPYC).", "HSE06+SOC single point with band energies (12 atoms, 3×3×3 k-mesh, bands at 1 k-point): 78 s on 16 vCPUs (Intel Xeon).", "r²SCAN single point, 2 runs (12 atoms): 13 s (36 k-points) and 29 s (120 k-points) on 4 vCPUs (Intel Xeon).", "r²SCAN single point with band energies, 2 runs (12 atoms, 36 k-points): 23 s (bands at 11 k-points) and 34 s (bands at 55 k-points) on 4 vCPUs (Intel Xeon).", "Together these used 36 vCPU-minutes."]}}